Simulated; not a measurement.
{"material": "amorphous SiO₂/largely crystalline HfO₂ with an oxide layer of 75% Dy and 25% Ce", "family": "dipole layers between amorphous silica and largely crystalline hafnia", "design": {"dopant": "Ce", "codopant": "Dy", "share": 75}, "added_cations_1e14_per_cm2": {"Ce": 1.81, "Dy": 5.44}, "method": "Learned potentials made this structure. NEP89 quenched the two films, and PET-MAD relaxed them, and then, with every mass set to 25 u, melted the middle of the stack at 5000 K, held it at 3200 K for 4.5 ps, cooled it to 1400 K in 9 ps and then to 100 K, and relaxed it. r²SCAN in our DFT code at 500 eV (PAW, Γ point, dipole correction) then relaxed it for up to 12 steps, towards 0.12 eV/Å. Atoms tagged 0 stayed where the potentials put them, and those tagged 2 moved as one body. The undoped stacks' and crystalline oxides' values were calculated beforehand in our DFT code, with the same PAW files. A threshold shift is the vacuum step of a blank, which is the same stack with a layer of HfO₂, less this stack's. The learned potential is poor for open 4f shells, so it melted Y in place of Dy, and only the DFT relaxation tells the two apart. There Dy is trivalent, with its 4f electrons held in the core, so their levels are left out of the gap.", "check_against_measurements": "This method missed its check: for six elements, differences between mean shifts were 0.32 V off, where 0.25 was allowed and predicting no change gives 0.44. That supports a large change's direction, and not its size. The other quantities are unchecked. No measured shift was compared for Ce. Measured with Dy alone, in other stacks: about −0.25 V from a 1 nm cap, of which an unknown share reached the interface (Van Elshocht et al., Journal of Vacuum Science and Technology B 27, 209, 2009).", "limits": "There is no silicon channel, gate metal or fixed charge, and the layer was put at the interface by hand. The potentials have no explicit long-range electrostatics. PET-MAD's energies favour large dipoles more than r²SCAN's do, so it probably exaggerates differences between layers. The slab's free faces can set its gap. The melt's height is fixed by an assumed volume for each oxide, which the added thickness mostly repeats.", "note": "This is one small glass. Its step scatters from glass to glass by 0.6 to 1.2 V, depending on the layer, so only the mean of many is a prediction. A state's shares are as our DFT code divides it among the atoms, and another division would give other shares.", "caution": "Some of these results are doubtful; see the notes after them.", "zero_of_the_shifts": "The blank only adds HfO₂ to HfO₂, which should shift nothing, yet its vacuum step lies 0.26 ± 0.05 V from that of the stack with no layer, for an unknown cause. So the zero of these shifts is unsure by about that much, and those from the blank were mostly more negative than the measured ones.", "threshold_shift_of_all_cells_V": {"mean": -0.515, "standard_error": 0.065, "cells": 123, "mean_from_the_stack_with_no_layer": -0.246}, "left_out_of_the_mean_because": "the gap was under 0.2 eV", "r2SCAN": {"vacuum_step_hafnia_less_silica_eV": -0.092, "slab_gap_eV": 0.054, "highest_filled_state_shares": {"Si": 0.0, "O": 0.94, "Hf": 0.04, "Dy": 0.01, "Ce": 0.0}, "lowest_empty_state_shares": {"Si": 0.0, "O": 0.03, "Hf": 0.0, "Dy": 0.0, "Ce": 0.97}, "threshold_shift_V": -1.388, "largest_force_left_eV_per_angstrom": 0.229, "dopants": {"Ce": {"effective_coordination_number": 4.09, "oxygen_bond_angstrom": 2.207, "share_of_its_oxygens_on_Si": 0.64, "share_of_its_oxygens_on_Hf": 0.55}, "Dy": {"effective_coordination_number": 5.48, "oxygen_bond_angstrom": 2.258, "share_of_its_oxygens_on_Si": 0.46, "share_of_its_oxygens_on_Hf": 0.5}}, "Si_O_Si_bridges": 40, "oxygens_on_one_Si": 16, "O_O_bonds": 0}, "structure_from_the_learned_potentials": {"cell_angstrom": [10.5, 10.5, 29.0], "elements": "Si O Si O O O O O O Si O O Si O O O Si O O O Si O O O Si O O O O O Si O Si Si Si Si Si Si O O O O O Si Si O O O Si O O Si O Si Si O O Si O Si O O O O Si O O O O O Si O O Hf O O O O O O O O Hf Hf O Hf O O Hf O O O O O O O O O Hf Hf Hf Hf Hf Hf Hf O Hf O O O O O Hf Hf Hf Hf O O O Hf O O O Hf O O O Hf O O O O O Hf Hf O O O O Hf O Hf O O Dy O O Ce Dy Dy O O O O Dy O O O O O O Ce Dy Dy O", "tags": "001010011000010001111111000001010000111000110110110101100110010001101110211221221112112121212112221212111221111211212211222211222212122112121221111111111111111111111", "positions_angstrom": [[4.132, 8.754, 5.773], [2.688, 8.373, 5.071], [10.047, 7.527, 14.548], [7.721, 10.191, 6.134], [10.339, 8.492, 13.324], [3.812, 10.216, 6.381], [1.936, 1.716, 5.892], [3.996, 2.914, 10.001], [3.488, 8.595, 12.076], [5.612, 3.394, 6.485], [0.353, 2.418, 7.981], [10.269, 0.332, 6.487], [8.254, 7.881, 8.308], [9.494, 2.873, 10.123], [8.756, 3.938, 7.744], [3.432, 5.638, 8.191], [9.342, 2.672, 8.575], [2.03, 1.827, 10.911], [5.94, 5.299, 16.828], [6.406, 2.349, 10.569], [4.125, 8.981, 10.617], [5.85, 4.843, 10.26], [8.232, 3.372, 12.302], [1.572, 6.199, 9.889], [0.407, 1.832, 6.443], [3.043, 1.366, 8.161], [9.001, 9.326, 8.291], [4.945, 4.82, 6.062], [0.233, 7.231, 5.393], [3.43, 8.055, 9.491], [9.237, 6.753, 5.831], [5.721, 8.708, 10.62], [8.638, 3.799, 6.117], [2.546, 6.866, 8.816], [3.883, 5.871, 6.636], [1.753, 7.31, 5.918], [3.671, 7.173, 12.865], [7.223, 2.094, 11.962], [3.877, 0.071, 10.288], [9.83, 2.774, 5.616], [2.514, 5.866, 5.741], [5.71, 3.415, 8.089], [8.465, 7.172, 14.886], [1.688, 1.804, 12.584], [7.04, 8.724, 5.915], [5.619, 4.451, 12.969], [8.17, 0.877, 11.647], [8.46, 1.379, 8.097], [5.55, 3.376, 9.688], [6.182, 1.88, 15.921], [4.424, 7.41, 6.661], [7.105, 8.02, 11.154], [5.634, 8.903, 5.111], [5.715, 5.45, 11.766], [9.714, 3.17, 11.697], [9.16, 6.843, 7.454], [8.917, 5.226, 5.403], [3.213, 1.461, 9.798], [7.969, 7.546, 9.852], [3.354, 1.25, 6.592], [6.888, 8.104, 7.437], [4.662, 7.379, 14.122], [7.098, 3.296, 5.82], [4.581, 2.198, 6.081], [8.854, 0.055, 7.247], [2.215, 3.266, 13.177], [7.73, 0.0, 14.599], [1.863, 7.658, 7.538], [6.773, 6.642, 11.979], [2.361, 6.25, 13.147], [6.347, 0.878, 14.641], [8.114, 7.74, 5.168], [9.167, 1.532, 23.874], [1.89, 4.809, 14.627], [3.658, 5.052, 15.372], [6.358, 1.529, 23.925], [9.168, 5.034, 23.872], [7.994, 8.471, 20.238], [1.428, 3.28, 22.113], [3.924, 8.53, 23.876], [3.223, 0.376, 17.898], [7.935, 4.982, 20.315], [1.051, 8.23, 17.589], [10.462, 10.278, 23.501], [2.891, 8.606, 20.232], [3.93, 3.392, 19.809], [3.918, 1.536, 23.87], [5.056, 5.203, 19.869], [7.796, 1.531, 22.402], [6.198, 8.339, 16.482], [3.96, 6.78, 21.916], [8.26, 10.095, 18.118], [9.174, 8.532, 23.875], [2.109, 0.534, 13.393], [5.762, 10.259, 19.056], [3.916, 5.034, 23.876], [6.357, 5.03, 23.926], [3.953, 3.287, 21.916], [6.627, 4.853, 18.663], [5.212, 6.781, 23.501], [6.858, 8.569, 18.363], [2.547, 5.032, 22.4], [9.383, 3.134, 19.772], [9.29, 6.681, 19.758], [3.706, 6.756, 19.821], [6.678, 3.281, 22.112], [10.465, 6.781, 23.497], [10.46, 4.955, 19.986], [8.035, 1.549, 20.176], [0.096, 1.416, 19.845], [2.691, 3.309, 18.271], [9.204, 3.28, 21.918], [1.289, 4.842, 18.416], [1.458, 1.54, 17.996], [7.795, 5.031, 22.401], [3.89, 10.284, 19.644], [9.207, 10.279, 21.917], [1.109, 5.031, 23.923], [7.798, 6.649, 18.311], [9.582, 10.153, 19.669], [1.108, 1.53, 23.929], [6.365, 8.532, 23.927], [6.682, 10.28, 22.109], [5.208, 3.281, 23.499], [0.102, 3.182, 18.123], [0.056, 8.25, 15.926], [6.683, 6.782, 22.115], [5.215, 10.279, 23.5], [1.432, 10.281, 22.113], [3.958, 10.278, 21.918], [0.024, 8.299, 19.617], [9.208, 6.782, 21.915], [5.572, 2.954, 18.834], [2.551, 8.532, 22.402], [2.544, 1.531, 22.402], [1.577, 1.494, 16.082], [2.59, 5.006, 20.26], [1.434, 6.783, 22.107], [8.019, 4.136, 15.153], [10.458, 3.28, 23.502], [0.144, 5.997, 14.491], [7.8, 8.531, 22.403], [1.115, 8.529, 23.924], [5.039, 7.652, 18.701], [4.325, 6.999, 16.488], [0.224, 4.417, 11.764], [8.07, 3.496, 18.132], [2.239, 4.705, 11.207], [6.965, 1.456, 18.131], [9.318, 10.33, 13.061], [7.748, 8.875, 12.33], [5.128, 10.324, 14.608], [2.706, 8.556, 16.384], [0.012, 1.92, 12.5], [2.988, 0.016, 15.447], [10.39, 6.407, 17.904], [4.247, 6.201, 11.624], [0.577, 10.144, 18.087], [2.54, 6.581, 18.133], [3.072, 1.534, 20.287], [6.3, 1.878, 13.312], [9.147, 5.219, 16.249], [5.788, 3.98, 15.07], [6.697, 8.401, 14.379], [1.02, 4.628, 16.354]]}, "structure_after_r2SCAN": {"cell_angstrom": [10.5, 10.5, 29.0], "elements": "Si O Si O O O O O O Si O O Si O O O Si O O O Si O O O Si O O O O O Si O Si Si Si Si Si Si O O O O O Si Si O O O Si O O Si O Si Si O O Si O Si O O O O Si O O O O O Si O O Hf O O O O O O O O Hf Hf O Hf O O Hf O O O O O O O O O Hf Hf Hf Hf Hf Hf Hf O Hf O O O O O Hf Hf Hf Hf O O O Hf O O O Hf O O O Hf O O O O O Hf Hf O O O O Hf O Hf O O Dy O O Ce Dy Dy O O O O Dy O O O O O O Ce Dy Dy O", "tags": "001010011000010001111111000001010000111000110110110101100110010001101110211221221112112121212112221212111221111211212211222211222212122112121221111111111111111111111", "positions_angstrom": [[4.132, 8.754, 5.773], [2.688, 8.373, 5.071], [9.875, 7.41, 14.552], [7.721, 10.191, 6.134], [10.378, 8.492, 13.496], [3.812, 10.216, 6.381], [1.936, 1.716, 5.892], [3.97, 2.876, 10.02], [3.36, 8.44, 11.981], [5.612, 3.394, 6.485], [0.353, 2.418, 7.981], [10.269, 0.332, 6.487], [8.254, 7.881, 8.308], [9.519, 2.919, 10.116], [8.756, 3.938, 7.744], [3.432, 5.638, 8.191], [9.342, 2.672, 8.575], [1.897, 1.744, 10.742], [5.536, 4.738, 16.623], [6.376, 2.182, 10.439], [4.089, 8.951, 10.609], [5.928, 4.755, 10.209], [8.096, 3.164, 12.255], [1.53, 6.172, 9.846], [0.407, 1.832, 6.443], [3.043, 1.366, 8.161], [9.001, 9.326, 8.291], [4.945, 4.82, 6.062], [0.233, 7.231, 5.393], [3.444, 8.053, 9.436], [9.237, 6.753, 5.831], [5.689, 8.717, 10.646], [8.638, 3.799, 6.117], [2.546, 6.866, 8.816], [3.883, 5.871, 6.636], [1.753, 7.31, 5.918], [3.479, 6.961, 12.662], [7.133, 1.867, 11.851], [3.843, 0.041, 10.304], [9.83, 2.774, 5.616], [2.514, 5.866, 5.741], [5.71, 3.415, 8.089], [8.302, 6.909, 14.562], [1.604, 1.621, 12.414], [7.04, 8.724, 5.915], [5.453, 4.291, 12.809], [8.141, 0.697, 11.562], [8.46, 1.379, 8.097], [5.538, 3.3, 9.672], [5.779, 1.489, 15.686], [4.424, 7.41, 6.661], [7.058, 7.952, 11.119], [5.634, 8.903, 5.111], [5.598, 5.349, 11.676], [9.607, 3.049, 11.726], [9.16, 6.843, 7.454], [8.917, 5.226, 5.403], [3.192, 1.42, 9.78], [7.912, 7.471, 9.818], [3.354, 1.25, 6.592], [6.888, 8.104, 7.437], [4.432, 7.046, 13.938], [7.098, 3.296, 5.82], [4.581, 2.198, 6.081], [8.854, 0.055, 7.247], [2.184, 3.078, 12.941], [7.48, -0.261, 14.518], [1.863, 7.658, 7.538], [6.566, 6.614, 11.956], [2.144, 6.033, 12.823], [6.057, 0.536, 14.407], [8.114, 7.74, 5.168], [8.84, 0.804, 23.518], [1.555, 4.535, 14.393], [3.323, 4.698, 15.089], [6.031, 0.802, 23.569], [8.841, 4.307, 23.516], [7.668, 7.723, 19.913], [1.101, 2.553, 21.757], [3.596, 7.803, 23.52], [3.094, -0.26, 17.492], [7.637, 4.294, 19.964], [0.857, 7.584, 17.481], [10.135, 9.551, 23.145], [2.57, 7.885, 19.835], [3.655, 2.687, 19.454], [3.591, 0.809, 23.514], [4.781, 4.499, 19.534], [7.468, 0.804, 22.046], [5.972, 7.787, 16.209], [3.632, 6.052, 21.56], [8.055, 9.428, 17.853], [8.847, 7.805, 23.519], [2.073, 0.354, 13.173], [5.525, 9.612, 18.758], [3.588, 4.307, 23.52], [6.03, 4.302, 23.57], [3.626, 2.56, 21.56], [6.357, 4.121, 18.344], [4.885, 6.053, 23.145], [6.624, 7.939, 18.11], [2.22, 4.305, 22.044], [9.099, 2.451, 19.44], [9.007, 5.972, 19.439], [3.446, 6.037, 19.483], [6.351, 2.554, 21.756], [10.138, 6.054, 23.141], [10.178, 4.267, 19.63], [7.747, 0.846, 19.831], [-0.192, 0.777, 19.611], [2.485, 2.654, 17.854], [8.877, 2.552, 21.562], [1.011, 4.134, 18.055], [1.236, 0.864, 17.815], [7.468, 4.304, 22.045], [3.628, 9.556, 19.266], [8.88, 9.552, 21.561], [0.782, 4.304, 23.567], [7.577, 5.95, 17.913], [9.334, 9.5, 19.429], [0.781, 0.802, 23.573], [6.037, 7.805, 23.571], [6.354, 9.553, 21.753], [4.881, 2.554, 23.143], [-0.092, 2.462, 17.856], [-0.422, 7.955, 16.069], [6.356, 6.055, 21.759], [4.888, 9.552, 23.144], [1.104, 9.554, 21.757], [3.631, 9.55, 21.562], [-0.292, 7.587, 19.394], [8.881, 6.055, 21.559], [5.334, 2.253, 18.551], [2.224, 7.805, 22.045], [2.217, 0.804, 22.046], [1.103, 0.623, 15.901], [2.296, 4.285, 19.889], [1.107, 6.055, 21.751], [7.617, 3.866, 14.917], [10.131, 2.552, 23.146], [0.098, 5.945, 14.49], [7.473, 7.804, 22.046], [0.788, 7.802, 23.568], [4.772, 7.069, 18.44], [4.078, 6.507, 16.241], [0.092, 4.311, 11.968], [7.817, 2.794, 17.795], [2.06, 4.583, 11.1], [6.724, 0.782, 17.788], [9.202, 10.225, 13.151], [7.807, 8.711, 12.279], [4.916, 9.912, 14.272], [2.364, 7.937, 16.088], [-0.068, 1.777, 12.437], [2.704, -0.582, 15.219], [10.193, 5.754, 17.613], [4.1, 6.024, 11.408], [0.556, 9.458, 18.147], [2.318, 5.883, 17.783], [2.731, 0.81, 19.861], [6.102, 1.593, 13.108], [8.816, 4.978, 15.917], [5.41, 3.547, 14.846], [6.471, 8.094, 14.16], [0.588, 3.937, 15.935]]}, "notes_on_the_results": {"known_limit": "Where our DFT code holds a lanthanide's 4f shell in the core, it uses pslibrary's PAW files with an added f projector. That projector was set by agreement with VASP, so a repeat in VASP isn't wholly independent. "}, "run_times": ["melt and quench of 2 cells with the learned potential PET-MAD, 64 runs (165 atoms): 2,135 to 6,013 s each on 4 vCPUs (AMD EPYC, Intel Xeon).", "r²SCAN relaxation in our DFT code, 128 runs (165 atoms): 300 to 4,334 s each on 16 vCPUs (AMD EPYC, Intel Xeon).", "HSE06 single point in our DFT code, 4 runs (165 atoms): 596 to 1,143 s each on 16 vCPUs (AMD EPYC, Intel Xeon)."]}